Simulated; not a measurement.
{"formula": "Ta3N5", "space_group": "Cmcm", "property": "a dopant's or impurity's charge states, levels and formation energy", "of": {"defect": "Mg on Ta's site", "site": ["Ta", "8f", 0, 0.1334, 0.56]}, "series": ["Guests on Ta's site in Ta3N5 (Cmcm)", "Mg on Ta's site in different crystals"], "results": {"r²SCAN": {"method": {"name": "r²SCAN supercell at one k-point, searched from several starting structures in PBEsol, corrected for its size, and set against HSE06's band edges, with the energies of the states that are stable or nearly so from a larger supercell of 160 atoms", "program": "VASP 6.6.1 for the supercells and the alignment of the band edges, and our DFT code for the host's permittivities, gap in HSE06 and competing phases, with our own scripts for the search, the relaxations and the size correction", "known_error": "As it's run here, against 16 measured levels of s and p elements on a site (12 in Si or Ge), this method was 0.09 eV off on average, or 7% of the gap (34% at worst), where guessing mid-gap is 31% off. That passed our mark. It gave no value for 2 more. The tests of the method as it's run here weren't blind: the calculation, and our rules for which values count, were refined after results on those cases had been seen, though nothing was fitted to them. Formation energies were checked only for 8 interstitial 3d metals in Si, and were 0.43 eV (16%) from measured ones on average, and mostly too low.", "formation_energies": "They are VASP's, all raised by 0.09 eV, which is our DFT code's difference from it on single points at a charge of −3, each with its own elements. That is because VASP's PAW files here are lighter."}, "values": {"host_band_gap_in_HSE06_eV": 2.27, "stable_charges": null, "transition_levels": [{"charges": "+1/0", "above_valence_band_eV": 0.92, "below_conduction_band_eV": 1.35}, {"charges": "0/-1", "above_valence_band_eV": null, "below_conduction_band_eV": null}, {"charges": "-1/-3", "above_valence_band_eV": null, "below_conduction_band_eV": null}], "formation_energy_with_fermi_level_at_valence_band_top_eV": {"+1": 3.63, "0": 4.55, "-1": null, "-2": 7.05, "-3": 7.65}, "formation_energy_with_fermi_level_in_mid_gap_eV": 4.24, "growth_for_these_energies": {"chemical_potentials_from_elements_at_0_K_eV": {"Mg": -1.95, "Ta": -1.74}, "in_equilibrium_with": ["solid Ta₃N₄ (structure from our own calculations)", "solid MgTa₂N₃ from the Materials Project"]}, "unpaired_electrons": {"+1": 0, "0": 1, "-1": 0, "-3": 0}}, "bader_charges": {"method": "Bader's partition of r²SCAN's density in our DFT code, on VASP's structures and spins, in units of e. They are usually much smaller than formal charges.", "by_the_cell's_charge": {"+1": {"guest": 1.73, "atom_that_it_replaces": 2.69, "nearest_neighbours": [{"element": "N", "count": 5, "mean_charge": -1.67, "in_the_perfect_crystal": -1.65}]}, "0": {"guest": 1.73, "atom_that_it_replaces": 2.69, "nearest_neighbours": [{"element": "N", "count": 5, "mean_charge": -1.67, "in_the_perfect_crystal": -1.65}]}, "−3": {"guest": 1.73, "atom_that_it_replaces": 2.69, "nearest_neighbours": [{"element": "N", "count": 6, "mean_charge": -1.66, "in_the_perfect_crystal": -1.63}]}}}, "second_code": {"method": "Our DFT code repeated the stable states in r²SCAN as single points on VASP's structures and spins, with its own PAW files and its own energies of the elements. It then searched each for a lower electronic state, with the spin free and the atoms held. The structures, the band edges, any change in a larger supercell and any hydrogen-like estimate are taken from the first calculation, so those aren't checked.", "levels_above_valence_band": {"(+1/0)": {"VASP_eV": 0.92, "dft_eV": 0.96, "difference_as_percent_of_the_gap": 1.9}}, "formation_energy_from_the_elements_in_mid_gap": {"VASP_eV": 3.94, "dft_eV": 4.04, "difference_as_percent": 2.4}, "search_by_charge": {"+1": "It found no state more than 0.05 eV lower.", "0": "It found no state more than 0.05 eV lower.", "−3": "It found no state more than 0.05 eV lower."}}, "g0w0": {"method": "Our DFT code ran G₀W₀ from r²SCAN, without spin–orbit coupling, on the host's own cell, with a k-mesh of 4×4×2, and on the defect's closed shells, with the supercell's 80 sites and one k-point. A closed shell's quasiparticle gives the level with the atoms held, and our own code corrects that for the cell's size, taking its charge as a point. VASP's energy of the relaxation that follows is added where an electron leaves, and subtracted where one arrives. A level that takes several electrons at once is the mean of its steps. These levels weren't converged in the cell's size or checked against measurements, and a d or f level can depend strongly on the functional from which G₀W₀ starts.", "host's_gap_eV": 2.08, "levels": {"(+1/0)": {"r²SCAN's_level_as_percent_of_HSE06's_gap": 40, "G₀W₀'s_level_above_its_valence_band_eV": 0.87, "as_percent_of_its_gap": 42, "steps": [{"from_charge": 1, "to_charge": 0, "G₀W₀'s_level_with_the_atoms_held_eV": 1.52, "r²SCAN's_relaxation_energy_eV": 0.67, "change_in_a_larger_supercell_eV": 0.02}]}}}}, "HSE06": {"method": {"name": "HSE06 supercell at one k-point, with the atoms relaxed from where r²SCAN left them after a search in PBEsol, and from its own state with a further hole, and corrected for its size, with r²SCAN's changes of energy in a larger supercell of 160 atoms", "program": "Our DFT code, after the semilocal runs in VASP 6.6.1, with our own scripts for the search, the relaxations and the size correction", "known_error": "As it's run here, against 18 measured levels of s and p elements on a site (13 in Si or Ge), this method was 0.08 eV off on average, or 9% of the gap (36% at worst), and mostly too high, where guessing mid-gap is 32% off. That passed our mark. The tests of the method as it's run here weren't blind: the calculation, and our rules for which values count, were refined after results on those cases had been seen, though nothing was fitted to them."}, "values": {"host_band_gap_eV": 2.27, "stable_charges": null, "transition_levels": [{"charges": "+1/0", "above_valence_band_eV": 1.09, "below_conduction_band_eV": 1.18}, {"charges": "0/-3", "above_valence_band_eV": null, "below_conduction_band_eV": null}], "capture_of_a_carrier": {"charge_before": 1, "captures": "electron", "zero_phonon_line_eV": 1.18, "relaxation_energy_eV": 0.84, "mean_phonon_energy_meV": 104, "huang_rhys_factor": null, "classical_barrier_to_nonradiative_capture_eV": 0.03, "emission_peak_if_radiative_eV": null, "emission_width_at_300_K_eV": null}}}, "DD-RSH-CAM": {"method": {"name": "DD-RSH-CAM supercell at one k-point, with the atoms relaxed from where r²SCAN left them after a search in PBEsol, and from its own state with a further hole, and corrected for its size, with r²SCAN's changes of energy in a larger supercell of 160 atoms", "program": "Our DFT code, after the semilocal runs in VASP 6.6.1, with our own scripts for the search, the relaxations and the size correction", "known_error": "As it's run here, against 16 measured levels of s and p elements on a site (13 in Si or Ge), this method was 0.10 eV off on average, or 10% of the gap (42% at worst), and mostly too high, where guessing mid-gap is 31% off. That passed our mark. It gave no value for 2 more. The tests of the method as it's run here weren't blind: the calculation, and our rules for which values count, were refined after results on those cases had been seen, though nothing was fitted to them."}, "values": {"host_band_gap_eV": 2.31, "stable_charges": null, "transition_levels": [{"charges": "+1/0", "above_valence_band_eV": 1.18, "below_conduction_band_eV": 1.13}, {"charges": "0/-3", "above_valence_band_eV": null, "below_conduction_band_eV": null}], "capture_of_a_carrier": {"charge_before": 0, "captures": "hole", "zero_phonon_line_eV": 1.18, "relaxation_energy_eV": 0.86, "mean_phonon_energy_meV": 98, "huang_rhys_factor": null, "classical_barrier_to_nonradiative_capture_eV": 0.03, "emission_peak_if_radiative_eV": null, "emission_width_at_300_K_eV": null}}}}, "formation_energy_from_the_elements_in_mid_gap": {"about": "The guest comes from its element at 0 K, and any atom that it replaces returns to its own, so no compound limits their chemical potentials. The Fermi level is in the middle of HSE06's gap, and each method has its own lowest charge there. The elements have r²SCAN's structures and magnetic orders in each method, but for weak moments and moves worth under 0.05 eV, and any change that r²SCAN found in a larger supercell is added in each, unless the notes on HSE06 say otherwise. Unless it's noted otherwise, the r²SCAN and rev-vdW-DF2 values are VASP's, shifted by our DFT code's difference from it on single points in r²SCAN. The HSE06 value comes from the same code and supercells as its levels, with no dispersion forces. The rev-vdW-DF2 value comes from single points in VASP on r²SCAN's structures and spins, at each charge within 0.5 eV of the lowest in r²SCAN. HSE06's and rev-vdW-DF2's formation energies haven't been checked against measurements.", "r²SCAN": {"program": "VASP, shifted towards our DFT code", "charge": -3, "energy_eV": 4.04}, "HSE06": {"no_value": "It isn't settled in this method."}, "rev-vdW-DF2": {"program": "VASP, shifted towards our DFT code", "charge": -3, "energy_eV": 3.57}, "agreement": {"on_the_sign": "they agree", "spread_eV": 0.47, "spread_as_percent_of_the_mean_size": 12}}, "explaining_quantities": {"about": "These are for the first supercell, and the charges that came out stable, except those whose energy is only an estimate. Each functional relaxes from the last one's structure, and stops once it's predicted to gain under 8 meV more (16 in r²SCAN, after its first step), so distances may be a few hundredths of an Å off its own minimum, or still the last one's. One k-point can split bonds that should be equal, by as much as 6% for a soft centre in a narrow gap, and so a splitting of that size doesn't show a real distortion. A guest's move off its site may be false too. Orbitals are Kohn–Sham ones at the supercell's one k-point, which misses the band edges, and count from that functional's own valence-band top with no correction for the cell's charge, so they aren't transition levels. The nearest atoms needn't all be bonded.", "host_band_edges_on_r²SCAN's_structure_with_the_mean_potentials_aligned": {"r²SCAN": {"valence_band_top_eV": 0.0, "conduction_band_bottom_eV": 1.58}, "HSE06": {"valence_band_top_eV": -0.42, "conduction_band_bottom_eV": 1.85}}, "host_static_permittivity_in_r²SCAN_principal_values": [33.6, 38.1, 57.0], "r²SCAN": {"moments_and_shares": "within VASP's atomic spheres", "nearest_atoms_of_the_replaced_atom_Å": {"N": [1.95, 2.03, 2.03, 2.04, 2.23, 2.26]}, "by_charge": {"+1": {"is_settled": false, "nearest_atoms_Å": {"N": [2.03, 2.06, 2.06, 2.11, 2.22, 3.0]}, "guest_off_its_site_Å": 0.21, "largest_move_of_a_host_atom_Å": 0.77, "the_cell's_moment_μB": 0, "highest_filled_orbital": {"eV": -0.24, "percent_on_the_guest": 0}, "lowest_empty_orbital": {"eV": 0.79, "percent_on_the_guest": 0}}, "0": {"is_settled": false, "nearest_atoms_Å": {"N": [2.03, 2.06, 2.06, 2.13, 2.2, 2.94]}, "guest_off_its_site_Å": 0.21, "largest_move_of_a_host_atom_Å": 0.72, "the_cell's_moment_μB": 1, "moment_on_the_guest_μB": 0.0, "highest_filled_orbital": {"eV": 0.11, "percent_on_the_guest": 0}, "lowest_empty_orbital": {"eV": 1.28, "percent_on_the_guest": 0}}, "-3": {"is_settled": false, "no_atom_moved_in_this_functional": true, "nearest_atoms_Å": {"N": [2.06, 2.09, 2.09, 2.18, 2.31, 2.37]}, "guest_off_its_site_Å": 0.05, "largest_move_of_a_host_atom_Å": 0.14, "the_cell's_moment_μB": 0, "highest_filled_orbital": {"eV": -0.13, "percent_on_the_guest": 0}, "lowest_empty_orbital": {"eV": 2.15, "percent_on_the_guest": 0}}}}, "HSE06": {"moments_and_shares": "Hirshfeld's and Voronoi's, in our DFT code", "nearest_atoms_of_the_replaced_atom_Å": {"N": [1.95, 2.03, 2.04, 2.04, 2.23, 2.25]}, "by_charge": {"+1": {"is_settled": false, "nearest_atoms_Å": {"N": [2.06, 2.08, 2.08, 2.13, 2.26, 3.01]}, "guest_off_its_site_Å": 0.21, "largest_move_of_a_host_atom_Å": 0.79, "the_cell's_moment_μB": 0, "highest_filled_orbital": {"eV": -0.24, "percent_on_the_guest": 0}, "lowest_empty_orbital": {"eV": 1.94, "percent_on_the_guest": 0}}, "0": {"is_settled": false, "nearest_atoms_Å": {"N": [2.05, 2.08, 2.08, 2.14, 2.21, 2.97]}, "guest_off_its_site_Å": 0.2, "largest_move_of_a_host_atom_Å": 0.74, "the_cell's_moment_μB": 1, "moment_on_the_guest_μB": 0.01, "highest_filled_orbital": {"eV": 0.22, "percent_on_the_guest": 0}, "lowest_empty_orbital": {"eV": 2.25, "percent_on_the_guest": 0}}, "-3": {"is_settled": false, "nearest_atoms_Å": {"N": [2.06, 2.1, 2.1, 2.18, 2.32, 2.36]}, "guest_off_its_site_Å": 0.04, "largest_move_of_a_host_atom_Å": 0.13, "the_cell's_moment_μB": 0, "highest_filled_orbital": {"eV": -0.18, "percent_on_the_guest": 1}, "lowest_empty_orbital": {"eV": 2.87, "percent_on_the_guest": 0}}}}, "DD-RSH-CAM": {"moments_and_shares": "Hirshfeld's and Voronoi's, in our DFT code", "nearest_atoms_of_the_replaced_atom_Å": {"N": [1.95, 2.03, 2.04, 2.04, 2.23, 2.25]}, "by_charge": {"+1": {"is_settled": false, "nearest_atoms_Å": {"N": [2.05, 2.08, 2.08, 2.11, 2.25, 3.03]}, "guest_off_its_site_Å": 0.22, "largest_move_of_a_host_atom_Å": 0.79, "the_cell's_moment_μB": 0, "highest_filled_orbital": {"eV": -0.22, "percent_on_the_guest": 0}, "lowest_empty_orbital": {"eV": 2.08, "percent_on_the_guest": 0}}, "0": {"is_settled": false, "nearest_atoms_Å": {"N": [2.05, 2.08, 2.08, 2.12, 2.21, 2.98]}, "guest_off_its_site_Å": 0.21, "largest_move_of_a_host_atom_Å": 0.74, "the_cell's_moment_μB": 1, "moment_on_the_guest_μB": 0.01, "highest_filled_orbital": {"eV": 0.25, "percent_on_the_guest": 0}, "lowest_empty_orbital": {"eV": 2.35, "percent_on_the_guest": 0}}, "-3": {"is_settled": false, "nearest_atoms_Å": {"N": [2.06, 2.1, 2.1, 2.18, 2.31, 2.36]}, "guest_off_its_site_Å": 0.04, "largest_move_of_a_host_atom_Å": 0.13, "the_cell's_moment_μB": 0, "highest_filled_orbital": {"eV": -0.19, "percent_on_the_guest": 1}, "lowest_empty_orbital": {"eV": 2.9, "percent_on_the_guest": 0}}}}}, "structure": {"host": {"relaxed_in": "r²SCAN", "relaxed_by": "our DFT code", "cell": {"a": 3.872, "b": 10.262, "c": 10.298}, "sites": [["Ta", "4c", 0, 0.1966, 0.25], ["Ta", "8f", 0, 0.1334, 0.56], ["N", "4c", 0, 0.763, 0.25], ["N", "8f", 0, 0.047, 0.1187], ["N", "8f", 0, 0.3079, 0.0741]], "starting_structure": "a measured one from the Crystallography Open Database"}, "defect_in_r²SCAN": {"supercell_vectors_Å": [[0.0, -10.262, 0.0], [0.0, 0.0, 10.298], [-9.681, -5.131, 0.0]], "the_16_nearest_atoms_from_the_guest_by_charge_Å": {"+1, not settled": [["N", 0.01, -2.0, 0.35], ["N", -1.99, 0.51, 0.01], ["N", 2.0, 0.5, 0.01], ["N", 0.0, 0.99, 1.86], ["N", 0.0, 1.62, -1.52], ["N", -0.01, -1.29, -2.71], ["Ta", -2.02, 1.58, 1.76], ["Ta", 2.03, 1.58, 1.76], ["Ta", 1.95, 2.2, -1.34], ["Ta", -1.95, 2.2, -1.35], ["Ta", 0.0, -3.07, -1.25], ["Ta", -0.01, 0.72, -3.32], ["Ta", -0.01, 0.04, 3.53], ["N", 1.97, 3.14, 0.49], ["N", -1.98, 3.15, 0.49], ["Ta", 0.01, -3.35, 1.78]], "0, not settled": [["N", 0.0, -2.0, 0.37], ["N", -2.0, 0.5, 0.03], ["N", 2.0, 0.5, 0.02], ["N", 0.0, 1.01, 1.88], ["N", 0.0, 1.6, -1.52], ["N", 0.0, -1.29, -2.65], ["Ta", -2.01, 1.59, 1.76], ["Ta", 2.02, 1.59, 1.76], ["Ta", 1.94, 2.19, -1.34], ["Ta", -1.94, 2.19, -1.34], ["Ta", 0.0, -2.97, -1.28], ["Ta", -0.01, 0.65, -3.31], ["Ta", -0.01, 0.04, 3.54], ["N", 1.97, 3.15, 0.49], ["N", -1.98, 3.15, 0.49], ["Ta", 0.01, -3.39, 1.77]], "-3, not settled": [["N", 0.0, -1.98, 0.58], ["N", 1.99, 0.63, 0.12], ["N", -1.99, 0.63, 0.12], ["N", 0.0, -0.93, -1.97], ["N", 0.0, 1.13, 2.02], ["N", -0.01, 1.85, -1.47], ["Ta", 0.0, -2.68, -1.24], ["Ta", -1.91, 1.69, 1.9], ["Ta", 1.93, 1.69, 1.9], ["Ta", -0.02, 0.58, -3.17], ["Ta", 1.91, 2.32, -1.24], ["Ta", -1.93, 2.32, -1.24], ["N", 0.0, -1.89, 3.27], ["N", -1.96, 3.26, 0.59], ["Ta", -0.01, -0.03, 3.85], ["N", 1.96, 3.26, 0.59]]}}}, "notes": {"on all the methods": ["Charges from +1 to −3 were calculated, in a supercell of 80 atoms whose images lie 10.3 Å apart. There, at one mean-value k-point, away from Γ, VASP relaxed 114 defect structures with PBEsol, and then, with r²SCAN, the best at each charge that the defect held. A relaxation stops, often at its first step in the second functional, once it is predicted to gain under 4 meV more in the first or 8 meV in the second (16 after its first step), and that gain is counted. One that runs out of steps may have up to 50 meV left. The size correction (after Kumagai and Oba) uses a static permittivity of 34 to 57 by axis. Of the structures in PBEsol, 32 began from random distortions on the reported site, at charges of +1, 0, −2 and −3, and three of these came to no usable end. Where PBEsol left other forms near the best there, the lowest few were relaxed in r²SCAN too. Last, three in PBEsol began from the best structure of a nearby charge. That stage found no clearly lower state that is counted. Each of two sites of Ta had its own search through the charges. The numbers here are for the site Ta2, on which the defect costs least in r²SCAN, to within 0.05 eV, at a charge of 0.", "The levels on the other site are only for information, and are from r²SCAN's energies in the first supercell, counted from HSE06's valence-band top. On Ta1 it costs 0.23 eV less in mid-gap, and has (+3/+2) at 0.42 eV; (+2/−3) at 0.96 eV.", "This Mg has no valence electron left to give once the defect's charge is −3, so at +1 the further holes are on the host's atoms.", "Only the nearest neighbours are listed, so longer bonds may be left out.", "An element's sites are numbered in the order in which the structure lists them.", "Every value leaves out spin–orbit coupling, which in r²SCAN hardly changes the host's gap.", "The host was relaxed with its symmetry kept. On a coarser k-mesh that both codes took, VASP's gap with the supercell's PAW files differs from our DFT code's in HSE06 by −0.074 eV (−3.2%), and in DD-RSH-CAM by −0.147 eV (−6.4%). The conduction-band bottom is set by our DFT code's gap, so depths below it from VASP's cells would change by as much against VASP's own.", "DD-RSH-CAM's share of exact exchange comes from the electronic permittivity in r²SCAN, and wasn't made self-consistent. Fitted to the screening in the random-phase approximation on r²SCAN's bands, its inverse range is 1.43 Å⁻¹.", "The search can still miss a lower structure. In 91 settled defects of a random sample, twelve further random starting structures at each charge that they held lowered the least energy at some Fermi level by over 0.1 eV in 11, in r²SCAN's first supercell. The median of those falls was 0.4 eV (17% of the gap), and the largest 1.9 eV. Counting unstable charges too, 27 of 424 states fell by over 0.1 eV. This record's values include no such further random structures.", "To scale any error here, 0.1 eV is 4.4% of this crystal's gap in HSE06. The tests and other runs of ours that the methods' notes cite mostly used earlier builds of the programs."], "on r²SCAN": ["Aligned by the mean electrostatic potential, HSE06's valence-band top lies 0.42 eV below r²SCAN's, and its conduction-band bottom 0.26 eV above r²SCAN's, whose gap is 1.58 eV with the supercell's settings. Unless it is said below, a deep level stays put while those edges move, so its depth changes by that edge's shift.", "With r²SCAN, VASP also relaxed the states that are stable or nearly so in a larger supercell, of 160 atoms whose images lie 12.9 Å apart, and corrected them likewise. That changed their energies by +0.10 eV at +1, +0.12 eV at 0, +0.04 eV at −1, +0.08 eV at −2 and +0.07 eV at −3. The results include those changes, while the structures and the relaxation that follows a capture are the first cell's. Any other charge takes the change of the nearest one that was repeated. Counting from the valence-band top, the first cell alone gave (+1/0) at 0.90 eV; (0/−3) at 1.05 eV. Not all of that is settled.", "At a charge of −3, it has 6 N at 2.06 to 2.37 Å, where Ta had 6 N at 1.95 to 2.26 Å. At a charge of 0, with one unpaired electron and 76% of the atoms' spin on two N, it has 5 N at 2.03 to 2.20 Å, where Ta had 6 N at 1.95 to 2.26 Å (of which 1 N is now 2.94 Å away), and 2 N atoms have moved 0.7 Å off their sites, and two N have formed a bond of 1.37 Å. At a charge of +1, it has 5 N at 2.03 to 2.22 Å, where Ta had 6 N at 1.95 to 2.26 Å (of which 1 N is now 3.00 Å away), and 2 N atoms have moved 0.8 Å off their sites, and two N have formed a bond of 1.27 Å.", "By these energies the crystal can't form from N₂ at 1000 K and 1 bar (−1.03 eV for N), so the growth that needs the least of that gas is taken, whether or not it is the best.", "The atoms then move, by 2.7 amu^½ Å in mass-weighted distance, and give 0.67 eV to phonons, so the emission peaks at 0.69 eV. Of that relaxation, 0.14 eV is the correction for the cell's size, mostly for the ions' polarisation beyond it. The motion and its forces are only those within the cell. By the forces that set off that motion, the phonons' mean energy is 91 meV. That makes the band 0.58 eV wide at half its height in the cold, and 0.60 eV at 300 K. The two states' parabolas cross 0.18 eV up, which is the classical barrier to capture without light. Any error in HSE06's gap passes into these energies. Stiff modes rule the phonons' mean energy, and far softer ones the atoms' motion, so that Huang–Rhys factor can't be trusted. In our tests of an earlier version of this method in GaN, emission peaks were 0.15 to 0.9 eV too low, or 4 to 26% of its gap.", "The closed shell at a charge of −1 came out unstable beside a stable open one, from whose structure it may not have been started. So a lower form or spin of it may have been missed, and its energy and levels aren't settled.", "These numbers aren't settled, and are only for information. The charges that came out stable are +1, 0 and −3. With the Fermi level at the valence-band top, the formation energy came out at 7.00 eV at a charge of −1. Counted from the valence-band top, the runs put the level (0/−3) at 1.03 eV.", "Its structure at a charge of −1 isn't described here, and may differ by bonds that are broken or made.", "The chemical potentials rest on energies at 0 K in r²SCAN, by our DFT code, of the elements, the host and any competing phases, each relaxed within its symmetry and searched for lower magnetic states in small cells. Those phases were picked from lists of known and predicted crystals by earlier calculations and learned potentials' estimates, so one may have been missed. Unmeasured cells that seem to be only the host with a little of the guest weren't counted.", "The potentials depend on a compound of which our lists have no measured structure. If it isn't really so stable, the defect would usually cost less."], "on HSE06": ["Our DFT code then relaxed the perfect cell and seven of the defect's structures in HSE06, on the same lattice. The perfect cell's atoms moved by up to 0.01 Å, which gained 0.03 eV, and the defect's structures were given the same moves beforehand. The valence-band top and the gap of 2.27 eV are HSE06's by our DFT code for the crystal's own cell, whose atoms were relaxed likewise, but on a k-mesh and with its symmetry kept. That hardly changed the gap.", "The study in r²SCAN has these doubts. The closed shell at a charge of −1 came out unstable beside a stable open one, from whose structure it may not have been started. So a lower form or spin of it may have been missed, and its energy and levels aren't settled. But for a further hole, the hybrid started only from its structures, so a level beside a charge of −1 isn't settled here either.", "At each structure's end our DFT code searched for a lower electronic state, with the net spin free. The atoms were held in that search, so it can miss a state that is lower only once they have moved. For the states that count it found none more than 0.03 eV lower.", "At a charge of +1 the defect was also relaxed from this hybrid's state at a charge of 0, with a further hole put on another N nearby, which gave no clearly lower state with that hole trapped.", "With r²SCAN, VASP also relaxed the states that are stable or nearly so in a larger supercell, of 160 atoms whose images lie 12.9 Å apart, and corrected them likewise. That changed their energies by +0.10 eV at +1, +0.12 eV at 0, +0.04 eV at −1, +0.08 eV at −2 and +0.07 eV at −3. HSE06 wasn't run in that cell, and its energies at those charges are given the same changes. Any other charge takes the change of the nearest one that was repeated.", "As the Fermi level rises through the gap, the defect's charge seems to go from +1 to 0, then −3. (+1/0) lies 1.09 eV above the valence-band top and 1.18 eV below the conduction-band bottom. (0/−3) isn't settled, and came out 1.16 eV above the valence-band top and 1.11 eV below the conduction-band bottom. It takes more than one electron at once (negative U), and there the charge −1 lies 1.28 eV higher and −2 lies 0.61 eV higher.", "Counting from the valence-band top, the study from r²SCAN's energies, in the same gap, has (+1/0) at 0.92 eV; (0/−3) at 1.03 eV. Not all of that study's levels are settled.", "At a charge of −3, it has 6 N at 2.06 to 2.36 Å, where Ta had 6 N at 1.95 to 2.25 Å. At a charge of 0, with one unpaired electron and 73% of the atoms' spin on two N, it has 5 N at 2.05 to 2.21 Å, where Ta had 6 N at 1.95 to 2.25 Å (of which 1 N is now 2.97 Å away), and 2 N atoms have moved 0.7 Å off their sites, and two N have formed a bond of 1.34 Å. At a charge of +1, it has 5 N at 2.06 to 2.26 Å, where Ta had 6 N at 1.95 to 2.25 Å (of which 1 N is now 3.01 Å away), and 2 N atoms have moved 0.8 Å off their sites, and two N have formed a bond of 1.24 Å.", "The defect's own relaxation in HSE06 gained 0.11 eV at +1, 0.06 eV at 0, 0.03 eV at −1, 0.07 eV at −2 and 0.01 eV at −3.", "At a charge of +1 the defect can capture an electron from the conduction-band bottom, which frees 1.18 eV. The atoms then move, by 2.9 amu^½ Å in mass-weighted distance, and give 0.84 eV to phonons, so the emission peaks at 0.34 eV. Of that relaxation, 0.14 eV is the correction for the cell's size, mostly for the ions' polarisation beyond it. The motion and its forces are only those within the cell. By the forces that set off that motion, the phonons' mean energy is 104 meV. That makes the band 0.70 eV wide at half its height in the cold, and 0.71 eV at 300 K. The two states' parabolas cross 0.03 eV up, which is the classical barrier to capture without light. Any error in HSE06's gap passes into these energies. Stiff modes rule the phonons' mean energy, and far softer ones the atoms' motion, so that Huang–Rhys factor can't be trusted. By these energies so much of what the capture frees goes to phonons that it would hardly give light, so its peak and width are only for information. This hybrid's light, as it's calculated here, wasn't checked against measurement.", "The search can miss holes that are trapped on separate anions, and the hybrid was given a further start for them only where its notes say so, on one choice of atoms. So a state with several holes may lie lower than any here, by some tenths of an eV or more, which would move or add levels on the valence band's side."], "on DD-RSH-CAM": ["Our DFT code then relaxed the perfect cell and seven of the defect's structures in DD-RSH-CAM, on the same lattice. The perfect cell's atoms moved by up to 0.01 Å, which gained 0.04 eV, and the defect's structures were given the same moves beforehand. The valence-band top and the gap of 2.31 eV are DD-RSH-CAM's by our DFT code for the crystal's own cell, whose atoms were relaxed likewise, but on a k-mesh and with its symmetry kept. That widened the gap by 0.01 eV. DD-RSH-CAM's share of exact exchange falls from 100% at short range to 11% at long range, which is the inverse of the crystal's electronic permittivity, and is half way between at 0.3 Å. Where a band edge is made of d levels whose shell isn't full, DD-RSH-CAM's gap can be far too wide: by 1 to 3 eV in the monoxides from MnO to NiO (Liu et al., 2020, J. Phys.: Condens. Matter 32, 015502). In our tests it is 0.7 eV too wide in TiO₂, whose shell is empty, and in LiCoO₂, whose cobalt has no moment, it is 6.5 eV where HSE06 gives 4.2.", "The study in r²SCAN has these doubts. The closed shell at a charge of −1 came out unstable beside a stable open one, from whose structure it may not have been started. So a lower form or spin of it may have been missed, and its energy and levels aren't settled. But for a further hole, the hybrid started only from its structures, so a level beside a charge of −1 isn't settled here either.", "At each structure's end our DFT code searched for a lower electronic state, with the net spin free. The atoms were held in that search, so it can miss a state that is lower only once they have moved. For the states that count it found none more than 0.03 eV lower.", "At a charge of +1 the defect was also relaxed from this hybrid's state at a charge of 0, with a further hole put on another N nearby, which gave no clearly lower state with that hole trapped.", "With r²SCAN, VASP also relaxed the states that are stable or nearly so in a larger supercell, of 160 atoms whose images lie 12.9 Å apart, and corrected them likewise. That changed their energies by +0.10 eV at +1, +0.12 eV at 0, +0.04 eV at −1, +0.08 eV at −2 and +0.07 eV at −3. DD-RSH-CAM wasn't run in that cell, and its energies at those charges are given the same changes. Any other charge takes the change of the nearest one that was repeated.", "As the Fermi level rises through the gap, the defect's charge seems to go from +1 to 0, then −3. (+1/0) lies 1.18 eV above the valence-band top and 1.13 eV below the conduction-band bottom. (0/−3) isn't settled, and came out 1.23 eV above the valence-band top and 1.08 eV below the conduction-band bottom. It takes more than one electron at once (negative U), and there the charge −1 lies 1.24 eV higher and −2 lies 0.58 eV higher.", "Counting from the valence-band top, the study from r²SCAN's energies, in HSE06's gap of 2.3 eV, has (+1/0) at 0.92 eV; (0/−3) at 1.03 eV. Not all of that study's levels are settled.", "At a charge of −3, it has 6 N at 2.06 to 2.36 Å, where Ta had 6 N at 1.94 to 2.25 Å. At a charge of 0, with one unpaired electron and 74% of the atoms' spin on two N, it has 5 N at 2.05 to 2.21 Å, where Ta had 6 N at 1.94 to 2.25 Å (of which 1 N is now 2.98 Å away), and 2 N atoms have moved 0.7 Å off their sites, and two N have formed a bond of 1.34 Å. At a charge of +1, it has 5 N at 2.05 to 2.25 Å, where Ta had 6 N at 1.94 to 2.25 Å (of which 1 N is now 3.03 Å away), and 2 N atoms have moved 0.8 Å off their sites, and two N have formed a bond of 1.23 Å.", "The defect's own relaxation in DD-RSH-CAM gained 0.13 eV at +1, 0.08 eV at 0, 0.03 eV at −1, 0.07 eV at −2 and 0.01 eV at −3.", "At a charge of 0 the defect can capture a hole from the valence-band top, which frees 1.18 eV. The atoms then move, by 2.9 amu^½ Å in mass-weighted distance, and give 0.86 eV to phonons, so the emission peaks at 0.32 eV. Of that relaxation, 0.12 eV is the correction for the cell's size, mostly for the ions' polarisation beyond it. The motion and its forces are only those within the cell. By the forces that set off that motion, the phonons' mean energy is 98 meV. That makes the band 0.69 eV wide at half its height in the cold, and 0.70 eV at 300 K. The two states' parabolas cross 0.03 eV up, which is the classical barrier to capture without light. Any error in DD-RSH-CAM's gap passes into these energies. Stiff modes rule the phonons' mean energy, and far softer ones the atoms' motion, so that Huang–Rhys factor can't be trusted. By these energies so much of what the capture frees goes to phonons that it would hardly give light, so its peak and width are only for information. This hybrid's light, as it's calculated here, wasn't checked against measurement.", "The search can miss holes that are trapped on separate anions, and the hybrid was given a further start for them only where its notes say so, on one choice of atoms. So a state with several holes may lie lower than any here, by some tenths of an eV or more, which would move or add levels on the valence band's side."]}, "run_times": ["HSE06 single point, with a search for lower states, in our DFT code, 2 runs (80 atoms): 674 to 808 s each on 8 vCPUs (AMD EPYC, Intel Xeon).", "HSE06 relaxation, with a search for lower states, in our DFT code, 8 runs (80 atoms): 453 to 3,975 s each on 8 vCPUs (AMD EPYC, Intel Xeon).", "HSE06 band edges of the host in our DFT code (16 atoms): 33 s on 16 vCPUs (AMD EPYC).", "HSE06 relaxation of the host's own cell in our DFT code (16 atoms): 104 s on 8 vCPUs (AMD EPYC).", "HSE06 band edges of the host in our DFT code (16 atoms): 78 s on 8 vCPUs (AMD EPYC).", "DD-RSH-CAM single point, with a search for lower states, in our DFT code, 2 runs (80 atoms): 453 to 1,794 s each on 8 vCPUs (Intel Xeon).", "DD-RSH-CAM relaxation, with a search for lower states, in our DFT code, 8 runs (80 atoms): 1,071 to 9,234 s each on 8 vCPUs (AMD EPYC, Intel Xeon).", "DD-RSH-CAM band edges of the host in our DFT code (16 atoms): 43 s on 16 vCPUs (AMD EPYC).", "DD-RSH-CAM relaxation of the host's own cell in our DFT code (16 atoms): 138 s on 8 vCPUs (AMD EPYC).", "DD-RSH-CAM band edges of the host in our DFT code (16 atoms): 245 s on 8 vCPUs (Intel Xeon).", "HSE06 single point of a reference in our DFT code, 2 runs (1 to 2 atoms): 24 to 34 s each on 8 vCPUs (AMD EPYC).", "r²SCAN single point, with a search for lower states, in our DFT code, 4 runs (80 atoms): 65 to 157 s each on 8 vCPUs (AMD EPYC).", "r²SCAN single point of a reference in our DFT code, 2 runs (1 to 2 atoms): 3 to 5 s each on 8 vCPUs (AMD EPYC).", "G₀W₀ of the host in our DFT code (16 atoms): 69 s on 16 vCPUs (Intel Xeon).", "G₀W₀ of a doped supercell in our DFT code (80 atoms): 124 s on 16 vCPUs (Intel Xeon)."]}